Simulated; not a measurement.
{"formula": "TiVMnFe", "space_group": "P4mm", "property": "Bader charges", "method": {"name": "r²SCAN, with Bader's analysis of the density", "program": "our DFT code", "known_error": "In our tests on over 100 crystals, our DFT code's and VASP's mean charges of an element differed by 0.01 e in the median, and by about 0.3 e at most, in perchlorates, where our DFT code's match a calculation with all the electrons."}, "notes": ["A Bader charge is not an oxidation state: in a salt it's usually smaller, and in an alloy it also counts how the atoms share the space.", "Our own script averages the atoms' charges, and gives any maximum of the density on a bond between two like atoms of a non-metal or metalloid to those atoms.", "Electrons between the atoms, as in an electride, count as an atom's unless the density has a maximum there.", "The remaining notes are on the crystal's structure and ground state.", "r²SCAN puts the magnetic metals Cr, Fe and Co too low in energy beside many of their compounds, so one that has been made can seem unstable, most of all where that element is among its competing phases.", "r²SCAN can give a metal moments that are too large, or that the real one lacks, and can choose the wrong order."], "structure": {"cell": {"a": 2.967, "c": 6.056}, "sites": [["Ti", "1a", 0, 0, 0], ["V", "1a", 0, 0, 0.5046], ["Mn", "1b", 0.5, 0.5, 0.2622], ["Fe", "1b", 0.5, 0.5, 0.7414]], "relaxed_in": "r²SCAN", "starting_structure": "a calculated one from the Alexandria database"}, "values": {"mean_charges_e": {"Ti": 1.14, "V": 0.7, "Mn": -0.84, "Fe": -1.0}, "mean_basin_volumes_Å3": {"Ti": 10.4, "V": 11.2, "Mn": 15.8, "Fe": 15.9}}, "ground_state": {"method": "r²SCAN", "program": "our DFT code", "energy_above_hull_meV_per_atom": 61, "magnetic_order": "ferrimagnetic"}, "run_times": {"this_property": ["Our DFT code, r²SCAN single point with Bader charges (4 atoms, 3,872 k-points, spin-polarised): 3.6 min on 4 vCPUs (Intel Xeon)."]}}